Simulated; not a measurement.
{"title": "AlCl₃(g) → AlCl₂* + Cl*, at an adatom and the nearest rest atom (bare Ga and bare Ga) on GaN(0001)-2×2 with Ga adatoms", "sort": "dissociative adsorption", "process": "epitaxy on GaN from the vapour, or its doping, pretreatment or contamination", "equation": "AlCl₃(g) → AlCl₂* + Cl*", "surface": "GaN(0001)-2×2 with Ga adatoms: the face that ends in Ga, with one adatom over a second-layer atom (the T4 site) and one rest atom in each 2×2 unit. It is clean. The site is an adatom and the nearest rest atom (Ga and Ga), which are bare. In the equation, * marks a group on the surface.", "molecules": ["aluminium trichloride"], "series": [{"series": "dissociative adsorption, as the reaction changes (crystal: GaN; face: (0001)-2×2 with metal adatoms; cover of the other sites: none; at an adatom and the nearest rest atom (bare Ga and bare Ga))", "what_changes": "the reaction", "here": "AlCl₃(g) → AlCl₂* + Cl*"}, {"series": "dissociative adsorption, as the crystal changes (reaction: AlCl₃(g) → AlCl₂* + Cl*; face: (0001)-2×2 with metal adatoms; cover of the other sites: none; site: an adatom and the nearest rest atom)", "what_changes": "the crystal", "here": "GaN, at an adatom and the nearest rest atom (bare Ga and bare Ga)"}, {"series": "dissociative adsorption, as the face changes (reaction: AlCl₃(g) → AlCl₂* + Cl*; crystal: GaN; cover of the other sites: none)", "what_changes": "the face", "here": "(0001)-2×2 with metal adatoms, at an adatom and the nearest rest atom (bare Ga and bare Ga)"}], "method": {"slab": "The slab has 8 atomic layers, and was built at the bulk's r²SCAN+rVV10 lattice constants. Its lowest two layers are held, as is the underside's ending of H on three dangling bonds in four and BF₃ on the fourth. The top's reconstruction and cover were chosen, and weren't tested against others. For this record DFT relaxed all but the 45 held atoms of the slab's 120 (Ga₅₁B₃N₄₈H₉F₉), in a periodic cell of 11.01 by 11.01 Å at 120° (1.05 nm²) that is 27.5 Å high.", "dft": "Plane-wave PAW DFT in our DFT code, with a cutoff of 570 eV (around which the plane waves fade out), a 2×2 mesh of k-points shifted from Γ by 0.5 and 0.5 of a step, Gaussian smearing of 0.02 eV and a dipole correction. Each gas is one molecule in a box, at the same cutoff. Structures were converged on r²SCAN+rVV10's own forces, to 0.03 eV/Å unless a doubt says otherwise, by our optimiser, in which a learned potential only chooses the next point. Each energy is then a single point with a search for lower electronic states, magnetic ones included. The values in HSE06-D3(BJ), rev-vdW-DF2, RPBE and ωB97M-V are such single points on r²SCAN+rVV10's structures, and not those methods' own minima or saddles. RPBE has no dispersion term, so can put a state that dispersion binds, as it does a large adsorbed molecule, far too high.", "search": "Paths were searched with the potential PET-MAD (PET-MAD-S 1.6, learned from r²SCAN without spin), with D3(BJ) added. From 2 choices of reacting atoms it relaxed 341 poses with the bonds half made, tried to climb from 19 of them to saddles, and drove the bonds from 78 other starts, and found 70 paths, repeats included. The choices were of these sorts: AlCl₂ goes to the Ga adatom and Cl to the Ga rest atom; AlCl₂ goes to the Ga rest atom and Cl to the Ga adatom. 3 of the lowest paths were then tried in DFT. A path, or another reaction altogether, may exist.", "zero_point_terms": "They are harmonic, from the vibrations of 12 atoms at and around the reacting bonds, with all the others held. Each is for r²SCAN+rVV10's own states, and needn't suit a method whose value is between others.", "warnings": "The optimiser's points go through the program's interface for dynamics, which can warn of a trajectory's energy whenever the search jumps to an unrelated structure. A real change of electronic state at a given structure shows against its single point, and is then listed as a doubt."}, "known_errors": ["This sort of step missed our check against measurements. Against 3 measured activation energies of hydrides' and HCl's sticking on Si(001) and Ge(001), with zero-point terms added and the lowest of our mechanisms for each, r²SCAN+rVV10 was off by 0.33 eV on average (98% of their mean size), and too low in each. On the same structures the error was 0.26 eV (77%) in HSE06-D3(BJ), 0.21 eV (62%) in rev-vdW-DF2, 0.19 eV (57%) in RPBE. An apparent activation energy of sticking is only a rough measure of the saddle's energy from the gas.", "In 94 random steps of this kind, a second search with two to four times the tries found a path more than 0.1 eV lower, or one with no barrier, in 6, where barriers averaged 1.0 eV. Six slower ones hadn't ended, and neither search can find a mechanism that wasn't among its routes.", "On our structures, mostly of non-metals, VASP's single points repeated 133 of r²SCAN+rVV10's barriers to 0.008 eV on average (1% of their mean size), and 159 reaction energies to 0.012 eV (1%). A finer k-mesh moved such values by under 0.01 eV on average (under 1%), and by 0.17 eV at most.", "Energies are electronic ones, extrapolated to no smearing, with no zero-point, thermal or entropy terms and no spin–orbit coupling. They hold for this slab and coverage, and the slab's size wasn't varied for this case."], "doubts": ["Some of these results are doubtful; see the notes after them."], "reacting_bonds": {"where_the_product's_search_began": "AlCl₂ goes to the Ga adatom and Cl to the Ga rest atom", "bonds_to_form": ["Al121–Ga119", "Cl122–Ga3"], "bonds_to_break": ["Al121–Cl122"]}, "outcome": "No path for this step was found, so the barrier is unknown. One search ended thus: “A fragment took another site first.” The surface after the step is the product that the potential put first, relaxed by DFT. The lowest product found is another.", "values": [{"quantity": "barrier", "definition": "No path was found.", "eV": null}, {"quantity": "adsorption energy", "definition": "The energy of the adsorbed complex less that of the reactants apart. It's negative where the gas binds, before it reacts. Only places near the reacting sites were searched.", "eV": {"r²SCAN+rVV10": -2.45, "HSE06-D3(BJ)": -2.81, "rev-vdW-DF2": -2.19, "RPBE": -1.24}, "agreement": "The slab's 3 methods with dispersion agree on the sign, and span 0.62 eV, or 25% of r²SCAN+rVV10's value. RPBE, without dispersion, has the same sign as r²SCAN+rVV10.", "zero_point_term_to_add_eV": {"r²SCAN+rVV10": 0.03}}, {"quantity": "reaction energy", "definition": "The energy of the surface after the step less that of the reactants apart. It's negative where the step releases energy.", "eV": null, "withheld_because": ["The surface after the step isn't the equation's product, since Al121–Ga119 parted again as it relaxed."]}, {"quantity": "reaction energy to the lowest product found", "definition": "The same equation's energy, to the lowest product of a separate search over sites and conformers, which a learned potential proposed and DFT relaxed. No path to that product was calculated. Its route or site, before it relaxed: AlCl₂ goes to the Ga rest atom and Cl to the Ga adatom. In it Ga3 is bonded to N13, N15, N17 and Al121; Ga119 is bonded to Cl122, Ga4 and Ga1; Al121 is bonded to Cl124, Cl123, Ga3, Ga5 and Ga120; Cl122 is bonded to Ga6 and Ga119. It's also held by Ga118–Cl124 and Ga120–Cl123.", "eV": {"r²SCAN+rVV10": -2.12, "HSE06-D3(BJ)": -2.53, "rev-vdW-DF2": -1.93, "RPBE": -1.08}, "agreement": "The slab's 3 methods with dispersion agree on the sign, and span 0.60 eV, or 28% of r²SCAN+rVV10's value. RPBE, without dispersion, has the same sign as r²SCAN+rVV10."}], "states": {"about": "All of these are r²SCAN+rVV10's, unless a key names another method. An atom's number is its place in the cell, and a bonded neighbour is any atom within about 1.3 times the sum of the covalent radii, which at a saddle can be a mere contact. Energies count from the surface before the step, with any arriving gas far away. A slab's gap and edges are those of the whole thin slab at its k-points, surface states and underside included, so they aren't the material's own. Those points omit Γ, so they can overstate even the slab's gap, and serve only to compare states. Where a molecule has no bound empty level, its LUMO is a state of its box. The dipole is the whole cell's, and is positive where its positive end is on top.", "in_order": [{"state": "the surface before the step", "is": "a minimum", "bonded_neighbours_Å": {"Ga3": "N17 1.89, N13 1.89, N15 1.89", "Ga119": "Ga4 2.45, Ga6 2.45, Ga1 2.45"}, "bader_charges_e": {"Ga3": 1.59, "Ga119": 0.02}, "gap_eV": {"r²SCAN+rVV10": 1.21, "HSE06-D3(BJ)": 1.7}, "band_edges_from_the_vacuum_eV": {"r²SCAN+rVV10": {"highest_filled": -4.92, "lowest_empty": -3.71}, "HSE06-D3(BJ)": {"highest_filled": -5.01, "lowest_empty": -3.32}}, "dipole_e_Å": 1.11}, {"state": "the arriving gas", "is": "a molecule of AlCl₃", "lengths_Å": {"Al121–Cl122": 2.07}, "bonded_neighbours_Å": {"Al121": "Cl123 2.07, Cl124 2.07, Cl122 2.07", "Cl122": "Al121 2.07"}, "bader_charges_e": {"Al121": 2.44, "Cl122": -0.81}, "homo_lumo_gap_eV": {"r²SCAN+rVV10": 6.51, "HSE06-D3(BJ)": 7.14}}, {"state": "the adsorbed complex", "is": "a minimum off the path, the lowest that was found with the gas whole, which may lie at another site", "energy_eV": -2.45, "lengths_Å": {"Al121–Cl122": 2.26, "Al121–Ga1": 2.61, "Cl123–Ga119": 2.38}, "bonded_neighbours_Å": {"Ga1": "N16 1.96, N23 1.98, N13 1.98, Al121 2.61, Ga119 3.02", "Ga119": "Cl123 2.38, Ga4 2.45, Ga6 2.45, Ga1 3.02, Al121 2.83", "Al121": "Cl124 2.11, Cl122 2.26, Cl123 2.27, Ga1 2.61, Ga119 2.83", "Cl122": "Al121 2.26, Ga3 2.41", "Cl123": "Al121 2.27, Ga119 2.38"}, "bader_charges_e": {"Ga1": 0.8, "Ga119": 0.27, "Al121": 2.07, "Cl122": -0.78, "Cl123": -0.74, "sum over the atoms from the gas": -0.3}, "gap_eV": {"r²SCAN+rVV10": 1.26, "HSE06-D3(BJ)": 1.75}, "dipole_e_Å": 0.96, "other_bonds_since_the_reactants": "Ga1–Al121 and Ga119–Cl123 formed, and Ga1–Ga119 parted"}, {"state": "the surface after the step", "is": "a minimum", "lengths_Å": {"Al121–Ga119": 3.34, "Cl122–Ga3": 2.3, "Al121–Cl122": 4.51}, "bonded_neighbours_Å": {"Ga3": "N17 1.92, N15 1.93, N13 1.94, Cl122 2.30", "Ga119": "Ga4 2.46, Ga1 2.47, Ga6 2.63", "Al121": "Cl123 2.11, Cl124 2.32, Ga10 2.56, Ga6 2.66", "Cl122": "Ga3 2.30, Ga118 2.53"}, "bader_charges_e": {"Ga3": 1.66, "Ga119": 0.15, "Al121": 1.86, "Cl122": -0.65, "sum over the atoms from the gas": -0.42}, "gap_eV": {"r²SCAN+rVV10": 0.97, "HSE06-D3(BJ)": 1.45}, "band_edges_from_the_vacuum_eV": {"r²SCAN+rVV10": {"highest_filled": -5.21, "lowest_empty": -4.23}, "HSE06-D3(BJ)": {"highest_filled": -5.36, "lowest_empty": -3.91}}, "dipole_e_Å": 0.94, "other_bonds_since_the_reactants": "Ga6–Al121, Ga8–Cl124, Ga10–Al121 and Ga118–Cl122 formed, and Ga10–Ga118 parted"}]}, "structures": {"about": "Positions in Å of the reacting groups and the atoms that hold them, with the vacuum along +z. The slab is periodic in its plane, so two bonded atoms may be printed a cell apart. The minima and saddles are r²SCAN+rVV10's.", "the surface before the step": "Ga1 3.68 0.02 16.55; Ga3 0.92 1.59 16.11; Ga4 6.39 1.59 16.55; Ga6 3.68 3.15 16.55; Ga8 6.42 4.76 16.11; Ga10 3.68 6.38 16.55; N13 1.85 -0.03 15.79; N15 -0.95 1.59 15.79; N17 1.85 3.20 15.80; Ga118 -0.92 -1.59 18.20; Ga119 4.59 1.59 18.20", "the surface after the step": "Ga1 3.63 0.04 16.50; Ga3 0.90 1.60 16.35; Ga4 6.41 1.63 16.51; Ga6 3.67 3.20 16.44; Ga8 6.43 4.76 16.29; Ga10 3.67 6.30 16.56; N13 1.81 -0.01 15.78; N15 -0.94 1.58 15.79; N17 1.83 3.18 15.78; Ga118 -0.39 -0.72 18.36; Ga119 4.64 1.51 18.21; Al121 3.95 4.75 18.59; Cl122 0.86 1.46 18.65; Cl123 3.35 4.60 20.61; Cl124 6.26 4.83 18.64"}, "notes_on_the_results": {"doubts": ["In the lowest product the surface's own Ga6–Ga119 parted too. The equation doesn't show that, and its energy includes it."]}, "run_times": ["relaxations with the learned potential PET-MAD and D3(BJ) (120 atoms): 30 s on 8 vCPUs (Intel Xeon).", "search for the step's paths with the learned potential PET-MAD and D3(BJ), 2 runs (124 atoms): 4,256 to 8,951 s each on 16 vCPUs (AMD EPYC, Intel Xeon).", "r²SCAN+rVV10 relaxation in our DFT code, with the learned potential PET-MAD choosing the steps, 7 runs (120 to 124 atoms): 109 to 399 s each on 16 vCPUs (AMD EPYC, AMD EPYC 9755, Intel Xeon).", "r²SCAN+rVV10 single point in our DFT code, with a search for lower electronic states, 7 runs (120 to 124 atoms): 219 to 498 s each on 16 vCPUs (AMD EPYC, Intel Xeon).", "r²SCAN+rVV10 relaxation of a molecule in our DFT code, with the learned potential PET-MAD choosing the steps (4 atoms): 28 s on 8 vCPUs (Intel Xeon).", "r²SCAN+rVV10 single point of a molecule in our DFT code, with a search for lower electronic states (4 atoms): 38 s on 8 vCPUs (Intel Xeon).", "r²SCAN+rVV10 search for saddles and their ends in our DFT code, with the learned potential PET-MAD choosing the steps, 2 runs (124 atoms): 10,561 to 11,905 s each on 16 vCPUs (Intel Xeon).", "search for the lowest product with the learned potential PET-MAD and D3(BJ) (124 atoms): 454 s on 16 vCPUs (AMD EPYC).", "rev-vdW-DF2 single point in our DFT code, with a search for lower electronic states, 5 runs (120 to 124 atoms): 163 to 412 s each on 16 vCPUs (AMD EPYC, Intel Xeon).", "RPBE single point in our DFT code, with a search for lower electronic states, 5 runs (120 to 124 atoms): 100 to 545 s each on 16 vCPUs (AMD EPYC, Intel Xeon).", "HSE06-D3(BJ) single point in our DFT code, with a search for lower electronic states, 2 runs (124 atoms): 29 to 31 s each on one H100.", "rev-vdW-DF2 single point of a molecule in our DFT code, with a search for lower electronic states (4 atoms): 29 s on 8 vCPUs (AMD EPYC 9755).", "RPBE single point of a molecule in our DFT code, with a search for lower electronic states (4 atoms): 13 s on 8 vCPUs (AMD EPYC 9755).", "HSE06-D3(BJ) single point of a molecule in our DFT code, with a search for lower electronic states (4 atoms): 20 s on 8 vCPUs (AMD EPYC 9755).", "HSE06-D3(BJ) single point in our DFT code, with a search for lower electronic states (120 atoms): 27 s on one H200.", "HSE06-D3(BJ) single point in our DFT code, with a search for lower electronic states, 2 runs (124 atoms): 1,186 to 1,490 s each on 16 vCPUs (Intel Xeon).", "r²SCAN+rVV10 force constants by finite differences in our DFT code, 4 runs (120 to 124 atoms): 1,064 to 1,670 s each on 16 vCPUs (AMD EPYC).", "r²SCAN+rVV10 force constants by finite differences in our DFT code (4 atoms): 107 s on 8 vCPUs (Intel Xeon).", "ωB97M-V single point in our DFT code, with a search for lower electronic states (124 atoms): 5,056 s on 16 vCPUs (Intel Xeon).", "ωB97M-V single point in our DFT code, with a search for lower electronic states (124 atoms): 66 s on one H100."]}